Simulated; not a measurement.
{"material": "amorphous Ta₄₄Zr₃₃Al₂₃ oxide", "nominal_atomic_percent": {"Al": 7.41, "O": 67.79, "Ta": 14.17, "Zr": 10.63}, "how_its_cells_were_made": "The learned potential PET-MAD-S 1.6 cooled 6 melts of about 102 atoms (starting temperature 4000 to 4500 K) at 89 to 98 K/ps, with its pressure corrected to DFT's, to 45% of their starting temperature, and then to 300 K in a few ps. VASP, in r²SCAN+rVV10 without spin, then relaxed each glass's atoms and volume at 0 K. Springs kept the hot anions from pairing. So fast a quench leaves more disorder than a real glass has, and the composition may really crystallise or unmix.", "cell": "Number 6 of 6. One cell's values scatter about the glass's.", "atoms_in_the_cell": {"Al": 7, "O": 70, "Ta": 15, "Zr": 11}, "structure": {"method": "A learned potential's quench, last relaxed in r²SCAN+rVV10 by our DFT code.", "cubic_cell_side_angstrom": 11.061, "positions_angstrom": {"Al": [[10.78, 8.98, 6.72], [2.11, 1.62, 7.58], [7.86, 4.78, 0.18], [7.67, 10.41, 3.64], [7.27, 8.16, 1.3], [0.19, 9.82, 3.9], [8.52, 9.77, 8.39]], "O": [[7.55, 8.83, 4.68], [4.38, 0.91, 1.86], [0.04, 5.49, 2.25], [8.49, 4.57, 1.95], [6.88, 5.04, 9.73], [5.48, 8.05, 0.79], [10.89, 5.85, 7.63], [0.51, 1.77, 6.82], [10.25, 2.78, 3.15], [7.49, 6.53, 0.43], [6.19, 2.71, 6.33], [3.51, 2.64, 7.33], [7.02, 7.17, 2.95], [9.39, 4.09, 10.82], [1.96, 5.23, 8.78], [9.45, 9.81, 3.65], [7.19, 3.24, 3.88], [8.48, 0.24, 9.33], [5.71, 10.71, 10.22], [2.38, 4.87, 3.08], [9.28, 10.85, 1.09], [5.68, 7.35, 9.38], [3.47, 9.33, 1.79], [6.95, 1.76, 0.75], [9.03, 6.03, 4.24], [2.19, 0.08, 0.15], [6.94, 9.59, 7.69], [0.85, 8.41, 7.95], [2.77, 10.73, 4.1], [0.9, 9.52, 5.48], [10.39, 6.37, 10.46], [9.24, 8.27, 8.91], [8.98, 1.77, 6.12], [2.04, 2.02, 1.96], [7.86, 8.98, 10.82], [0.33, 0.55, 9.37], [9.8, 10.32, 7.28], [6.23, 4.31, 0.89], [1.48, 2.93, 4.62], [2.87, 8.0, 6.29], [10.86, 0.62, 4.33], [5.94, 7.41, 6.58], [2.3, 10.92, 7.35], [9.77, 7.82, 5.82], [4.59, 9.96, 6.96], [0.77, 6.14, 5.26], [0.01, 7.99, 3.42], [3.05, 5.08, 6.19], [8.15, 5.58, 7.04], [2.75, 7.43, 3.33], [4.17, 2.64, 10.58], [4.66, 3.49, 2.49], [5.49, 5.02, 4.79], [9.12, 7.94, 1.71], [1.89, 2.53, 9.14], [3.25, 9.09, 9.46], [10.12, 4.06, 5.61], [6.95, 9.81, 2.12], [3.97, 2.58, 4.72], [10.12, 3.13, 8.63], [4.7, 9.01, 4.59], [6.66, 0.08, 5.0], [10.5, 1.95, 0.91], [8.32, 0.99, 3.33], [0.19, 9.02, 10.76], [4.05, 5.38, 10.41], [5.01, 4.65, 7.82], [0.7, 10.63, 2.35], [4.9, 6.06, 2.04], [0.81, 3.9, 0.14]], "Ta": [[2.72, 10.95, 2.07], [5.52, 6.19, 0.08], [2.87, 3.14, 3.26], [2.93, 9.79, 5.81], [7.35, 1.9, 5.14], [4.54, 3.88, 5.98], [9.7, 8.04, 10.74], [10.26, 3.96, 1.54], [10.87, 2.38, 5.12], [9.71, 5.83, 6.11], [10.04, 0.79, 2.44], [1.21, 6.44, 3.47], [5.23, 2.42, 1.01], [6.11, 9.11, 5.95], [8.94, 7.8, 3.64]], "Zr": [[11.02, 4.71, 9.47], [6.46, 5.97, 8.04], [1.44, 9.78, 9.35], [7.48, 10.96, 0.14], [3.5, 3.91, 9.09], [5.14, 9.32, 9.04], [1.83, 6.41, 7.06], [4.63, 7.98, 2.73], [1.18, 1.8, 10.89], [6.52, 4.98, 3.01], [9.89, 1.29, 8.13]]}}, "density": {"method": "The volume that VASP's r²SCAN+rVV10 gave after the learned potential's quench.", "known_error": "It was 4% from the measured density (root mean square) in 45 oxide glasses and dense films.", "g_per_cm3": 6.17}, "thermal_conductivity": {"method": "Calculated by the harmonic theory of Allen and Feldman, in r²SCAN+rVV10 without spin, by our plane-wave PAW DFT code. That relaxed the cell's atoms again at its volume, to 0.003 eV/Å, and found its force constants by perturbation theory, at 500 eV and Γ. They were interpolated to 4×4×4 wavevectors, with the long-ranged forces of the Born charges. A mode's diffusivity sums its couplings to the others by the heat flux, and we gave that sum's delta function a Gaussian's standard deviation of 1.1 meV, which is four spacings of the lower half of the modes. The modes have Bose–Einstein statistics, and the structure is frozen at every temperature. Anharmonicity, the long free paths of sound waves, any electrons' heat and a film's interfaces are left out.", "known_error": "It usually reads low, and it failed its check on films. For about 55 bulk oxide glasses at room temperature, it gave a median 0.8 of the measured value, and 0.65 to 1.1 for eight in ten. About a quarter of those were measured as diffusivities, which we multiplied by our own heat capacities. For 19 oxide and nitride films the median was 0.8 too, but that range was 0.5 to 1.6, and it predicted the changes between one laboratory's films no better than assuming none. In–Zn and In–Ga–Zn oxides read 0.45 to 0.75, and no oxide of Hf or Zr could be checked. Other temperatures are nearly unchecked, and the cold values can be much lower still, as Si₃N₄'s was at 100 K.", "at_300_k_w_per_m_k": 0.793, "along_x_y_and_z_at_300_k_w_per_m_k": [0.769, 0.802, 0.809], "by_temperature_w_per_m_k": {"100 K": 0.39, "150 K": 0.54, "200 K": 0.651, "250 K": 0.733, "300 K": 0.793, "400 K": 0.872, "500 K": 0.918, "600 K": 0.946}}, "dielectric_response": {"method": "Perturbation theory in r²SCAN+rVV10 by our DFT code, on a shifted 2×2×2 mesh, with the ions' part from the harmonic modes at Γ. One soft mode can dominate that part in a cell.", "known_error": "These weren't themselves checked against measurements. In 356 oxide cells both constants were a median 2% above those of a method in VASP, whose static constant erred by about 25% against measured oxides. That one was 1.6 to 1.8 times too high for five of nine films with much La or Zr, and only 0.4 to 0.6 of the four highest measured constants, those of Nb₂O₅, SrTa₂O₆, LaLuO₃ and a bismuth borate.", "electronic_dielectric_constant": 4.15, "static_dielectric_constant": 19.3, "mean_born_charges_e": {"Al": 2.96, "O": -2.43, "Ta": 5.96, "Zr": 5.45}}, "run_times": ["r²SCAN+rVV10 relaxation, perturbation theory with a field and Allen–Feldman sums in our DFT code (103 atoms): 515 s on 16 vCPUs (AMD EPYC)."]}